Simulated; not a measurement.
{"step": "Rh(CH2CHCH2)(CO)* → Rh(CH2CHCH2)* + CO*", "face": "Rh(211)", "about": "Part of a network of reactions for the thermal atomic layer deposition of Rh on itself. The slab was cut from the crystal at rev-vdW-DF2's lattice (a = 3.811 Å), and is 8.4 Å thick, with its lowest 50% of atoms held. It has (111) terraces three atoms wide, between (100) steps. In rev-vdW-DF2's tests of this slab with Cl, CO and an adatom, a finer k-mesh than the energies' moved an energy of adsorption by up to 0.02 eV (1.3%), a wider cell (where the site was the same) by 0.006 eV (0.4%), and more held layers by 0.03 eV (1.7%), where the percentages are of those energies' mean size. The clean slab has no moment in rev-vdW-DF2, but r²SCAN+rVV10 has a magnetic state that is 2 meV an atom lower, which isn't used.", "method": "Plane-wave PAW DFT in our DFT code. rev-vdW-DF2 made the structures and vibrations, from starts that learned potentials proposed, and r²SCAN+rVV10, optB88-vdW and RPBE are single points on those structures. optB88-vdW is close kin to rev-vdW-DF2, so their agreement shows little, and RPBE has no dispersion, so it binds large fragments too weakly. A star marks what is adsorbed. Each fragment is alone in its cell on a clean face, where a film that grows is crowded and rough. Energies are electronic, with no zero-point energy unless they say so. The slab is Rh72, with its lowest 36 atoms held, in a cell of 1.07 nm² by 25 Å, with a dipole correction. Its k-mesh is 2×2 shifted for structures and 3×3 for energies, which are extrapolated from a Gaussian smearing of 0.2 eV. Each energy had a search for lower electronic states. rev-vdW-DF2's also tested for a magnet, and the other methods have spin only where it found one. Wavenumbers are with the slab held still, so by the reduced mass the stretch of a bond to one of its atoms is too low, by up to about half where that atom is much the lighter. Reactants and products are each at their lowest found, and apart, from runs that aren't among those timed here. Atoms count as bonded within 1.22 times the sum of their covalent radii plus 0.1 Å, and hollows of different stacking aren't told apart.", "search": "The learned potential PET-MAD began 18 scans and 40 guesses with the bonds half made, and refined the lowest, which it also tried at 24 other places. Another learned potential climbed from 32 copies of the lowest tops. DFT tried 4 of the lowest paths, and a lower one may exist. Moves between sites and conformers are taken to be faster than the step. One calculator jumped between all these structures, which is the likely cause of any warning on its trajectory's energy.", "known_errors": ["Against 15 barriers of small molecules on Ru, Rh, Ir and NiAl, derived from measurements (three are those of functionals that match molecular beams, one of them RPBE), the mean absolute error was 0.41 eV (46% of the mean size) in rev-vdW-DF2, 0.50 (55%) in r²SCAN+rVV10, 0.35 (39%) in optB88-vdW and 0.16 (18%) in RPBE. On average rev-vdW-DF2 put the 7 from the gas 0.56 eV (77%) too low, the 5 splittings on the surface 0.29 eV (31%) too low and the 3 recombinations 0.28 eV (22%) too high. In rev-vdW-DF2, 29 differences between them of over 0.2 eV (0.87 on average) were 58% off, and 86% had the right sign. So rev-vdW-DF2 missed our pass mark (0.2 eV and 25%, with differences under 50% off and 85% right in sign). RPBE met it. Trends between faces are barely tested. No measured case had a halogen, a precursor or a large ligand, or was on Mo or a silicide.", "In all 26 whole reactions that were checked against tabulated enthalpies (of metal halides, carbonyls and RuO₄), all four methods put the way from the gaseous precursor to the film too far uphill, by a mean 1.6 to 1.9 eV a molecule (47% to 57% of the mean size). Their spread doesn't show this error, and how it's shared among the steps is unknown.", "A random 162 steps were searched again on PET-MAD alone, about three times as hard and from another seed. In rev-vdW-DF2 its top was over 0.1 eV lower (about 14% of a typical barrier) in 24, and that much higher in 11. Only 10 of the lower ones were converged saddles that lead to the products, and those were at most 0.5 eV lower.", "As a test of the program alone, VASP made r²SCAN+rVV10 single points on the same structures for 1099 steps of smaller fragments without spin. Its barriers differed from our DFT code's by a mean 0.004 eV (0.6% of their mean size), and by at most 0.03."], "outcome": "The top is a saddle that was converged on DFT's forces, with a negative curvature along its mode. DFT relaxations from its two sides gave the structures before and after it. Those could stop at 0.05 eV/Å, so either may be a shelf and no true minimum. The saddle's mode hardly changes the reacting Rh–C distance, so it's mainly another motion, such as a turn, a slide or an approach to the slab.", "top_above_the_reactants_eV": {"rev-vdW-DF2": 0.39, "r²SCAN+rVV10": 0.4, "optB88-vdW": 0.41, "RPBE": 0.48, "range": "0.09 eV, 21% of their mean size (0.02 eV without RPBE)"}, "reaction_energy_eV": {"rev-vdW-DF2": -0.05, "r²SCAN+rVV10": -0.01, "optB88-vdW": -0.04, "RPBE": -0.11, "range": "0.10 eV, of values near zero (0.04 eV without RPBE)", "signs": "too near zero to tell"}, "rates": {"about": "By transition-state theory, at kT/h over the highest in free energy of the top and the two sides, with no tunnelling, diffusion or count of equivalent paths. Where two fragments meet, a constant is per site, and is to be multiplied by both coverages. The adsorbate's atoms vibrate harmonically on a rigid slab, with imaginary modes and those under 50 cm⁻¹ raised to that, which understates the entropy of what is loosely bound.", "°C": [200, 300, 400], "forward": {"rev-vdW-DF2_zero_point_change_to_the_top_eV": -0.03, "rev-vdW-DF2_prefactor_over_the_top_at_300_°C_per_s": "2.6e+12", "log10_rate_constant_per_s": {"rev-vdW-DF2": [8.5, 9.2, 9.7], "r²SCAN+rVV10": [8.5, 9.2, 9.7], "optB88-vdW": [8.3, 9.1, 9.6], "RPBE": [7.6, 8.5, 9.1], "range": [0.9, 0.7, 0.6], "range_without_RPBE": [0.2, 0.1, 0.1]}}, "backward": {"rev-vdW-DF2_zero_point_change_to_the_top_eV": -0.02, "rev-vdW-DF2_prefactor_over_the_top_at_300_°C_per_s": "1.6e+12", "log10_rate_constant_per_s": {"rev-vdW-DF2": [7.7, 8.5, 9.1], "r²SCAN+rVV10": [7.9, 8.7, 9.2], "optB88-vdW": [7.5, 8.3, 8.9], "RPBE": [6.1, 7.2, 7.9], "range": [1.8, 1.5, 1.3], "range_without_RPBE": [0.4, 0.4, 0.3]}}}, "in_rev-vdW-DF2": {"apart": {"Rh(CH2CHCH2)(CO)*": "Rh to 5 Rh; C to 1 Rh (×3); C to 2 Rh", "Rh(CH2CHCH2)*": "Rh to 5 Rh; C to 1 Rh (×2); C to 2 Rh", "CO*": "C to 2 Rh"}, "along_the_path": {"before": {"eV_against_the_top_on_the_structures_mesh": -0.07, "parting_Rh1–C10_Å": 2.47, "bonded": "Rh to 5 Rh; C to 1 Rh; C to 2 Rh (×2)"}, "top": {"eV_against_the_top_on_the_structures_mesh": 0.0, "parting_Rh1–C10_Å": 2.44, "bonded": "Rh to 5 Rh; C to 1 Rh; C to 2 Rh (×2); H to 1 Rh"}, "after": {"eV_against_the_top_on_the_structures_mesh": -0.11, "parting_Rh1–C10_Å": 3.07, "bonded": "Rh to 5 Rh; C to 1 Rh; C to 3 Rh"}}, "at_the_top": {"bonds_to_the_slab_Å": {"Rh1–Rh(s)": [2.58, 2.58, 2.68, 2.68, 2.71], "C5–Rh(s)": [2.4], "C7–Rh(s)": [2.15, 2.36], "H9–Rh(s)": [2.0], "C10–Rh(s)": [1.97, 2.04]}, "own_bonds_Å": {"Rh1–C2": 2.11, "Rh1–C5": 2.49, "C2–C5": 1.43, "C5–C7": 1.45, "Rh1–C10": 2.44, "C10–O11": 1.21}, "bader_charge_e": -0.31, "bader_charges_e": {"Rh1": 0.22, "C2": -0.1, "C5": -0.07, "C7": -0.18, "C10": 0.69, "O11": -1.09}, "work_function_eV": {"clean": 5.15, "with_it": 4.74}, "d_band_centre_of_the_bonded_atoms_when_clean_eV": -1.75, "largest_move_of_a_slab_atom_Å": 0.16, "wavenumbers_cm-1": "31i 67 88 95 128 144 149 171 242 293 343 379 386 416 460 689 705 889 892 921 960 1031 1173 1201 1329 1368 1439 1623 2558 2989 3042 3056 3083", "structure_Å": "Rh1 0.00 0.00 0.83; C2 1.13 -0.83 2.41; H3 1.00 -0.09 3.22; H4 2.16 -0.99 2.09; C5 0.23 -1.93 2.37; H6 -0.70 -1.85 2.94; C7 0.54 -3.26 1.87; H8 -0.08 -4.07 2.27; H9 1.65 -3.50 1.93; C10 0.02 2.44 0.83; O11 -0.21 2.15 1.98; Rh(s) -1.06 1.02 -1.41; Rh(s) 1.07 -0.69 -1.41; Rh(s) 1.40 1.86 -0.56; Rh(s) -0.38 -2.45 0.10; Rh(s) -2.45 -0.71 0.03; Rh(s) 1.75 -4.11 0.03; Rh(s) -0.72 3.56 -0.61"}}, "run_times": ["a search for a fragment's poses with the learned potential PET-MAD (83 atoms): 1,238 s on 16 vCPUs (Intel Xeon).", "a search for a step's saddles with the learned potential PET-MAD (83 atoms): 1,418 s on 16 vCPUs (AMD EPYC).", "rev-vdW-DF2 search for a saddle and its ends in our DFT code, with the learned potential PET-MAD choosing the steps, 2 runs (83 atoms): 555 to 2,737 s each on 16 vCPUs (AMD EPYC, Intel Xeon).", "rev-vdW-DF2 relaxation of a slab in our DFT code (72 atoms): 34 s on 16 vCPUs (AMD EPYC).", "rev-vdW-DF2 single point on a slab in our DFT code, with a search for lower electronic states, 3 runs (72 to 83 atoms): 25 to 557 s each on 16 vCPUs (AMD EPYC).", "r²SCAN+rVV10 single point on a slab in our DFT code, with a search for lower electronic states, 2 runs (72 to 83 atoms): 122 to 344 s each on 16 vCPUs (AMD EPYC, Intel Xeon).", "optB88-vdW single point on a slab in our DFT code, with a search for lower electronic states, 2 runs (72 to 83 atoms): 38 to 171 s each on 16 vCPUs (AMD EPYC, Intel Xeon).", "RPBE single point on a slab in our DFT code, with a search for lower electronic states, 2 runs (72 to 83 atoms): 29 to 71 s each on 16 vCPUs (AMD EPYC, Intel Xeon).", "searches for saddles and their ends with a learned potential, and not DFT (83 atoms): 64 s on one shared H100.", "rev-vdW-DF2 force constants of an adsorbate by finite differences in our DFT code, 2 runs (83 atoms): 597 to 903 s each on 16 vCPUs (AMD EPYC, Intel Xeon)."]}